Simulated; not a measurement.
{"property": "capture of carriers at a defect's level", "host": "zinc-blende GaP", "formula": "GaP", "space_group": "F-43m", "defect": "Ga on a site of P", "symbol": "Ga_P", "level": "(+1/0)", "series": ["Capture at the levels of Ga_P in zinc-blende GaP", "Capture at the (+1/0) level of Ga_P in zinc-blende GaP, alone and with a neighbouring defect", "Capture at the (+1/0) level of defects on a site of P in zinc-blende GaP", "Capture at the (+1/0) level of Ga on an anion's site, in several hosts"], "method": "Every value is calculated by DFT, and not measured, in our plane-wave PAW DFT code. Each is under its method's name: the screened hybrid HSE06; DD-r²SCAN, which is r²SCAN with a share of 1/ε∞ = 0.107 of unscreened exact exchange; the middle-range hybrid HISS; or plain r²SCAN, whose gap is too narrow. The cell has 216 sites, on r²SCAN's lattice, with one mean-value k-point and smooth cutoffs centred on 300 eV (HSE06 and HISS) and 360 eV (DD-r²SCAN and r²SCAN). Each charge's start came from a search of many sites, shapes and spins in r²SCAN and HSE06. HSE06 relaxed those starts. To find two states that a downhill path joins, one charge's structure is then given the other charge and relaxed. Each method relaxed both states at those spins, and followed each along the line through the minima, with closed shells kept unpolarised. Lower electronic states were searched for at both minima's structures, and not at the other points. The points take a looser SCF tolerance than the default, which moved a test's energy by under 0.2 meV. Where the carrier leaves its orbital on the defect, the difference of the two curves is extended as a straight line. Levels have Kumagai and Oba's correction (Phys. Rev. B 89, 195205), and count from that method's own band edges. The ions beyond the cell are added, as a second vibration that a point charge displaces, to the relaxation energies, Huang–Rhys factors, light, barriers and cross-sections. Cross-sections follow Alkauskas, Yan and Van de Walle (Phys. Rev. B 90, 075202), on each method's anharmonic curves. All take HSE06's electron–phonon coupling with the bands within 26 meV of the edge, uncorrected for the cell's charge, and a point charge's Sommerfeld factor at HSE06's harmonic mean mass. That analysis is by our own code. There is no spin–orbit coupling, dispersion term, vibrational entropy or narrowing of the gap by vibrations.", "lab_check": {"result": "This kind missed most of the marks that were set before it was compared with measurements. Only its levels passed. The figures are HSE06's, mostly for Si, Ge and GaN, and no gate oxide or silicon nitride was checked.", "levels": "Passed in HSE06 and DD-r²SCAN, and missed in the other two. 55 of 57 were found, and missed by 0.13 eV on average (10% of the gap), and by up to 0.67. DD-r²SCAN's missed by 0.13, HISS's by 0.18 and r²SCAN's by 0.28. Differences within a host missed by 0.14 eV, which is 90% of their mean size, though those over 0.2 eV had the right sign in 93% of pairs. The only three in oxides (Ga₂O₃ and ZnO) were all about 0.4 eV too shallow (34 to 71% of their depth). HSE06's gaps of GaN and AlN are 8% too narrow, and the other hybrids' 5 to 16% too wide. Oxides' gaps may be further off.", "relaxation_energies": "Missed. 20 were too large by 0.17 eV on average (53% of the measured mean), as an offset and not a factor, and the other hybrids' were larger still. In GaN about 0.07 eV of that comes from how the measured ones are defined. Changes within a host were good to 28%, and those over 0.1 eV had the right sign in 96% of pairs. Ten phonon energies were 37% too low, largely as they leave out the ions beyond the cell.", "light": "Missed. All 16 energies were too low, by 0.45 eV on average (17%; DD-r²SCAN's missed by 12% and HISS's by 11%) and by up to 1.3 in ZnO, though changes over 0.2 eV within a host all had the right sign. Ten widths in GaN were within 11% on average, but their order was unreliable.", "cross_sections": "Missed badly. 30 of 44 got a value. The 16 that release under three times their relaxation energy were off by a median factor of 10, and by up to 10⁵. The other 14 were off by a median factor of about 6,000, and by up to 10¹⁰ or more, nearly all too low, as were all 7 at attractive centres.", "barriers": "Missed. The cross-sections' own had a value for only 11, which missed by 0.02 eV on average, or as much as their size. Of the 16 classical barriers on the curves, 8 were under 0.1 eV, and the rest were 0.12 to 2.3 eV. So a high barrier or a small cross-section here doesn't show that the real capture is slow."}, "known_error": "A random sample, of 69 levels of 25 defects, was repeated in HSE06 in a cell about twice as large, at one k-point. In gaps over 2 eV the levels moved by 0.3% of the gap on average, the relaxation energies by 1.5% of their mean and the barriers by 5% of theirs. In narrower gaps those were 1.3%, 7% and 27%, the last mostly in a few cases. Cross-sections typically moved under twofold, but at worst by over 10⁵ (in Ge). By the later, fuller set of those repeats, about one in nine distances between the minima, and one in seven Huang–Rhys factors, moved by 10% or more. Searching 26 crossings in all coordinates changed their barriers by about 20% of their mean, and lowered 5 by over 0.1 eV. In a small cell, VASP's HSE06 repeated 172 sums of the two relaxation energies to 0.3% of their mean in the wider gaps, and to 0.5% in the narrower. In one more it ended in another electronic state, and was 55% higher. A barrier that rests on an extended curve is rough. Searching 47 defects again, with three times the random moves, found a state that was over 0.1 eV lower at 5 of their 154 stable charges (3%), all in oxides.", "definitions": "Q is the mass-weighted distance along the straight line from the higher charge's minimum (x = 0) to the lower's (x = 1). A charge's relaxation energy is its energy at the other's structure above its own minimum. Its phonon energy is from the cell's curvature along Q about that minimum, and its Huang–Rhys factor counts the phonons in its relaxation. A barrier on the curves is the least classical energy at which the two states meet, with the carrier at its band's edge. Tunnelling or a crossing off the line can make a real activation energy far lower, and a repulsive centre's field adds to it. Marcus's is (released − λ)²/4λ, for the mean relaxation energy λ, where the two are within twofold. A capture is inverted if it releases more than the final charge's relaxation energy. Light's energies are vertical ones, between the level and that band's edge. They're given where they lie in the gap and both charges keep the carrier on the defect, and don't show that it glows. A width is at half height, for a Gaussian. It takes one vibration along the line for all those in the cell, and so is narrower than they would give wherever soft and stiff ones both take part. A cross-section is for direct capture by many phonons alone, into one final structure, and is the coefficient over √(3kT/m), with the density-of-states mass. It leaves out capture through excited or hydrogen-like states, other vibrations, Auger capture and light, so a real one can be far larger. The carrier is taken to be in its band, though many oxides trap holes by themselves. A host's atom between the sites, with an empty site beside it, has sometimes just swung aside by about 1 Å, with its bonds whole. A small v is a vacancy.", "notes_with_values_in_HSE06_unless_they_name_another_method": ["Some of these results are doubtful; see the notes after them."], "band_gap_eV": {"HSE06": 2.26, "DD-r²SCAN": 2.35, "HISS": 2.54, "r²SCAN": 1.85}, "level_above_valence_band_eV": {"HSE06": 0.45, "DD-r²SCAN": 0.44, "HISS": 0.62, "r²SCAN": 0.19}, "distance_between_the_minima_u½Å": {"HSE06": 2.37, "DD-r²SCAN": 2.25, "HISS": 2.33, "r²SCAN": 2.15}, "longest_move_of_an_atom_Å": {"HSE06": 0.1, "DD-r²SCAN": 0.1, "HISS": 0.11, "r²SCAN": 0.09}, "part_of_each_relaxation_energy_from_ions_beyond_the_cell_eV": 0.02, "states": [{"charge": 1, "net_spin_μB": 3, "structure_in_HSE06": "One Ga lies on a 4-fold site of P, with 4 Ga at 2.55 to 2.56 Å.", "relaxation_energy_eV": {"HSE06": 0.28, "DD-r²SCAN": 0.27, "HISS": 0.31, "r²SCAN": 0.23}, "phonon_energy_meV": {"HSE06": 19, "DD-r²SCAN": 19, "HISS": 20, "r²SCAN": 19}, "Huang_Rhys_factor": {"HSE06": 14.0, "DD-r²SCAN": 13.0, "HISS": 15.0, "r²SCAN": 12.0}}, {"charge": 0, "net_spin_μB": 2, "structure_in_HSE06": "One Ga lies on a 4-fold site of P, with 4 Ga at 2.37 to 2.51 Å.", "relaxation_energy_eV": {"HSE06": 0.32, "DD-r²SCAN": 0.31, "HISS": 0.36, "r²SCAN": 0.27}, "phonon_energy_meV": {"HSE06": 22, "DD-r²SCAN": 23, "HISS": 24, "r²SCAN": 22}, "Huang_Rhys_factor": {"HSE06": 14.0, "DD-r²SCAN": 13.0, "HISS": 14.0, "r²SCAN": 12.0}}], "electron_capture": {"reaction": "Ga_P(+1) + e⁻ → Ga_P(0)", "centre": "attractive", "energy_released_eV": {"HSE06": 1.8, "DD-r²SCAN": 1.91, "HISS": 1.93, "r²SCAN": 1.66}, "barrier_rests_on_an_extended_curve_in": "HSE06, DD-r²SCAN, HISS and r²SCAN", "Marcus's_barrier_eV": {"HSE06": 1.87, "DD-r²SCAN": 2.28, "HISS": 1.91, "r²SCAN": 1.97}, "emitted_light_eV": {"HSE06": 1.48, "DD-r²SCAN": 1.6, "HISS": 1.57, "r²SCAN": 1.39}, "its_width_at_0_K_eV": {"HSE06": 0.2, "DD-r²SCAN": 0.2, "HISS": 0.22, "r²SCAN": 0.19}, "absorbed_light_that_frees_the_carrier_eV": {"HSE06": 2.08, "DD-r²SCAN": 2.18, "HISS": 2.24}, "doubts_on_the_cross_section": "In HSE06 the capture releases over three times its relaxation energy, where one vibration gives far too little, and other routes usually take over. An attractive centre often captures much faster through its hydrogen-like states.", "direct_multiphonon_cross_section_at_300_K_cm²": {"HSE06": "under 1e-24", "DD-r²SCAN": "under 1e-24", "HISS": "under 1e-24", "r²SCAN": "under 1e-24"}, "in_HSE06": {"coupling_eV_per_u½Å": 0.0024, "coupling_taken_at": "Ga_P(0)", "Sommerfeld_factor_at_300_K": 7.9}}, "hole_capture": {"reaction": "Ga_P(0) + h⁺ → Ga_P(+1)", "centre": "neutral", "energy_released_eV": {"HSE06": 0.45, "DD-r²SCAN": 0.44, "HISS": 0.62, "r²SCAN": 0.19}, "barrier_on_the_curves_eV": {"HSE06": 0.03, "DD-r²SCAN": 0.04, "r²SCAN": 0.0}, "Marcus's_barrier_eV": {"HSE06": 0.02, "DD-r²SCAN": 0.02, "HISS": 0.06, "r²SCAN": 0.0}, "emitted_light_eV": {"HSE06": 0.18, "DD-r²SCAN": 0.18, "HISS": 0.31}, "its_width_at_0_K_eV": {"HISS": 0.2}, "absorbed_light_that_frees_the_carrier_eV": {"HSE06": 0.78, "DD-r²SCAN": 0.75, "HISS": 0.97, "r²SCAN": 0.46}, "direct_multiphonon_cross_section_at_300_K_cm²": {"HSE06": 1.4e-14, "DD-r²SCAN": 1.2e-14, "HISS": 2.2e-15, "r²SCAN": 2e-14}, "its_range_among_the_hybrids_in_decades": 0.8, "in_HSE06": {"coupling_eV_per_u½Å": 0.022, "coupling_taken_at": "Ga_P(+1)", "Sommerfeld_factor_at_300_K": 1.0, "coefficient_at_300_K_cm³_per_s": 2e-07, "cross_section_cm²": {"150 K": 1.2e-14, "450 K": 1.4e-14}, "its_activation_energy_near_300_K_eV": 0.0}}, "agreement_between_methods": {"the_level_lies": {"in the gap's lower half": "HSE06, DD-r²SCAN, HISS and r²SCAN"}, "the_lower_barrier_on_the_curves_is": {"the hole's": "HSE06, DD-r²SCAN, HISS and r²SCAN"}, "the_electron's_capture_is": {"inverted": "HSE06, DD-r²SCAN, HISS and r²SCAN"}, "the_hole's_capture_is": {"inverted": "HSE06, DD-r²SCAN and HISS", "not inverted": "r²SCAN"}, "range_of_λ_among_the_hybrids_as_percent_of_its_mean": 14}, "atoms_in_HSE06": {"orbital_that_takes_the_carrier": "By Löwdin's projections at x = 0.5 and one k-point, which can make like atoms differ, it has 29% on Ga1 (mostly p) and 21% on Ga5 (mostly p), and 5% on the half of the atoms that is furthest from the defect.", "bonds_and_near_distances_that_change_most_Å_from_+1_to_0": ["Ga5–Ga1 2.562 → 2.366", "Ga4–Ga1 2.547 → 2.504", "Ga3–Ga1 2.547 → 2.505", "Ga2–Ga1 2.547 → 2.508", "P1–Ga7 2.372 → 2.337", "P2–Ga6 2.372 → 2.337"], "columns": "atom | place at x = 0, in Å from the defect's middle | move to x = 1, in Å | moments at x = 0 and 1, in μB | Bader charges likewise", "nearest_atoms": ["Ga1 | 0.00 0.00 0.00 | 0.05 -0.06 0.06 | 0.80 0.50 | -0.03 -0.07", "Ga2 | 1.48 1.47 -1.47 | -0.10 -0.02 0.02 | 0.22 0.20 | 0.73 0.72", "Ga3 | -1.47 1.47 1.48 | 0.02 -0.02 -0.10 | 0.22 0.20 | 0.73 0.72", "Ga4 | -1.47 -1.48 -1.47 | 0.02 0.10 0.02 | 0.22 0.20 | 0.73 0.72", "Ga5 | 1.48 -1.48 1.48 | -0.06 0.06 -0.06 | 0.23 0.02 | 0.74 0.65", "P1 | 2.75 0.01 2.75 | 0.02 -0.04 0.02 | 0.06 0.01 | -0.95 -0.96", "P2 | -0.01 -2.75 2.75 | 0.04 -0.02 0.02 | 0.06 0.01 | -0.95 -0.96", "Ga6 | 1.37 -4.11 4.11 | 0.00 -0.01 0.01 | 0.02 0.00 | 0.97 0.97", "Ga7 | 4.11 -1.38 4.12 | 0.01 0.00 0.01 | 0.02 0.00 | 0.97 0.97"]}, "curves_in_HSE06": {"columns": "x | Q in u½Å | the cell's energy in eV above its own minimum, of Ga_P(+1) | of Ga_P(0). Brackets mark a point that the curve leaves out, as one charge's electrons are changing their state there or before it, and a dash one that wasn't obtained.", "points": ["-3.67 | -8.71 | 2.545 | –", "-2.60 | -6.16 | 1.375 | –", "-1.64 | -3.89 | 0.580 | –", "-0.75 | -1.79 | 0.130 | (0.625)", "0.00 | 0.00 | 0.000 | 0.299", "0.25 | 0.59 | 0.015 | 0.173", "0.50 | 1.19 | 0.061 | 0.079", "0.75 | 1.78 | 0.140 | 0.020", "1.00 | 2.37 | 0.255 | 0.000", "1.66 | 3.94 | 0.749 | 0.160", "2.26 | 5.35 | (1.297) | 0.633", "2.81 | 6.67 | – | 1.438", "3.34 | 7.93 | – | 2.648"]}, "host_crystal": {"primitive_cell_Å": ["2.7260 -2.7260 0.0000", "-2.7260 0.0000 -2.7260", "2.7260 2.7260 0.0000"], "supercell_matrix": [[-3, -6, -3], [-3, 0, 3], [-3, 0, -3]], "nearest_image_Å": 16.4, "means_over_directions_in_r²SCAN": {"optical_permittivity": 9.38, "static_permittivity": 11.4, "mean_longitudinal_optical_phonon_meV": 49}, "masses_of_one_band_and_valley_in_HSE06": {"electron": {"density_of_states": 0.38, "harmonic_mean": 0.3}, "hole": {"density_of_states": 0.66, "harmonic_mean": 0.23}}}, "notes_on_the_results": {"notes_with_values_in_HSE06_unless_they_name_another_method": ["In the search for starts Ga_P(+1) had another spin within 0.1 eV, so its spin is undecided.", "At the other charge's structure Ga_P(+1) has a lower electronic state than the one whose values are given: by 0.07 eV in r²SCAN (net spin 1 μB).", "In the search for starts Ga_P(0) had another spin within 0.1 eV, so its spin is undecided.", "In this host bonds that should be equal can come out slightly unequal. "]}, "run_times": ["HSE06 relaxation and search for lower electronic states in our DFT code, 3 runs (216 atoms): 27 to 58 s each on one H100.", "HSE06 in our DFT code: both charges' relaxations, the points of both curves, and the searches for lower electronic states (216 atoms): 286 s on one H100.", "HSE06 relaxation of the perfect supercell, and band edges in the primitive cell, in our DFT code (216 atoms): 12 s on one H100.", "HSE06 electron–phonon couplings with the band edges in our DFT code (216 atoms): 289 s on one H100.", "DD-r²SCAN in our DFT code: both charges' relaxations, the points of both curves, and the searches for lower electronic states (216 atoms): 441 s on one H100.", "DD-r²SCAN relaxation of the perfect supercell, and band edges in the primitive cell, in our DFT code (216 atoms): 23 s on one H200.", "HISS in our DFT code: both charges' relaxations, the points of both curves, and the searches for lower electronic states (216 atoms): 329 s on one H100.", "HISS relaxation of the perfect supercell, and band edges in the primitive cell, in our DFT code (216 atoms): 26 s on one H100.", "r²SCAN in our DFT code: both charges' relaxations, the points of both curves, and the searches for lower electronic states (216 atoms): 2,371 s on 32 vCPUs (Intel Xeon 6975P-C).", "r²SCAN relaxation of the perfect supercell, and band edges in the primitive cell, in our DFT code (216 atoms): 112 s on 32 vCPUs (Intel Xeon)."]}